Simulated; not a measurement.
{"formula": "Na2PbRu3O8", "space_group": "R3m", "property": "band gap", "method": {"name": "HSE06, without phonons or spin–orbit coupling", "program": "dft", "known_error": "In our one test on a magnet of a 4d or 5d metal HSE06's gap was about 2 eV wider than the measured one, and in 44 magnetic insulators of 3d metals it missed by 0.7 eV on average."}, "notes": ["Whether the gap is direct is judged in the zone of the magnetic cell, which is twice as large as the crystal's primitive cell and folds its bands.", "Spin–orbit coupling, which is left out, may change this gap.", "The remaining notes are on the crystal's structure and ground state.", "The magnetic orders were compared without spin–orbit coupling, which is strong on Ru, and can change which is lowest.", "r²SCAN can choose the wrong magnetic order, or give one to a crystal that really has none."], "caution": "Some of these results are doubtful; see the notes after them.", "structure": {"cell": {"a": 6.012, "c": 17.488}, "sites": [["Na", "3a", 0, 0, 0], ["Na", "3a", 0, 0, 0.3742], ["Pb", "3a", 0, 0, 0.6292], ["Ru", "9b", 0.1764, 0.8236, 0.8354], ["O", "3a", 0, 0, 0.2409], ["O", "3a", 0, 0, 0.7816], ["O", "9b", 0.1507, 0.8493, 0.1032], ["O", "9b", 0.1813, 0.8187, 0.5622]], "relaxed_in": "r²SCAN", "starting_structure": "a calculated one from the Alexandria database"}, "values": {"band_gap_eV": 1.22, "gap_type": "indirect, but nearly direct", "least_direct_gap_eV": 1.24, "band_gap_with_spin_orbit_eV": null}, "ground_state": {"method": "r²SCAN", "program": "dft", "energy_above_hull_meV_per_atom": 57, "band_gap_eV": 0.35, "band_gap_with_spin_orbit_eV": 0.32, "magnetic_order": "antiferromagnetic"}, "notes_on_the_results": {"notes": ["HSE06 can hold up moments and open a false gap in a compound of a 4d or 5d metal that is really a metal, as many ruthenates and molybdates are.", "HSE06 with spin–orbit coupling isn't set up here for magnets. The change that the coupling makes in r²SCAN would leave a gap of 1.19 eV, but what it does to this partly filled shell there needn't hold in HSE06.", "The remaining notes are on the crystal's structure and ground state.", "In its magnetic order, a distortion strains the crystal by up to 0.6% and shifts atoms by up to 0.03 Å, which is averaged out in the structure that is given."]}, "run_times": {"this_property": ["HSE06 single point with band energies (28 atoms, 18 k-points, bands at 7 k-points, spin-polarised): 80 s on 16 vCPUs (AMD EPYC)."]}}